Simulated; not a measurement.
{"material": "ZrCo3B2", "structure_type": "space group P6/mmm", "space_group": "P6/mmm (191)", "method": "Plane-wave PAW DFT, on a perfect, fully ordered crystal. r²SCAN, PBEsol and RPBE each relaxed it at 0 K within its space group, and searched its primitive cell for a lower electronic or magnetic state. Each keeps its own lattice. The main method is r²SCAN, whose lattice and moments any further method takes, with no such search. Spin–orbit coupling is left out unless it's named. The linearised Boltzmann equation was solved with harmonic phonons and their couplings from density-functional perturbation theory. It leaves out thermal expansion, anharmonicity, defects, and scattering by other electrons or by spins. A mean resistivity is that of the mean conductivity. A mean free path is the Fermi surface's ρλ over the resistivity, unless it's weighted by the current.", "lab_check": "This method missed its lab check. At room temperature the main method differed from the measured phonon-limited resistivities of 10 compounds by a factor of 1.6 on average (7 too low). Studies of one compound can differ by 70%. It differed from 16 less certain values, most of which include defects' resistance, by a factor of 1.9 on average (15 too low).", "conventional_cell_by_method": {"r²SCAN": {"a_A": 4.8281, "c_A": 3.0142}, "PBEsol": {"a_A": 4.807, "c_A": 3.0062}, "RPBE": {"a_A": 4.8914, "c_A": 3.0538}}, "primitive_cell_in_r²SCAN": {"vectors_A": [[4.8281, 0.0, 0.0], [-2.4141, 4.1813, 0.0], [0.0, 0.0, 3.0142]], "fractional_sites": [["Zr", 0.0, 0.0, 0.0], ["Co", 0.5, 0.0, 0.5], ["Co", 0.0, 0.5, 0.5], ["Co", 0.5, 0.5, 0.5], ["B", 0.3333, 0.6667, 0.0], ["B", 0.6667, 0.3333, 0.0]]}, "doubts": ["Some of these results are doubtful; see the notes after them."], "no_result_at_295_K": {"r²SCAN": "Its harmonic phonons have imaginary modes, of up to 12i meV, beside which the resistivity has no converged value. With any such modes left out, the bulk's mean came to 24.6 µΩ cm at 295 K, which may be far off.", "PBEsol": "Its harmonic phonons have imaginary modes, of up to 14i meV, beside which the resistivity has no converged value. With any such modes left out, the bulk's mean came to 21.9 µΩ cm at 295 K, which may be far off.", "RPBE": "Its harmonic phonons have imaginary modes, of up to 12i meV, beside which the resistivity has no converged value. With any such modes left out, the bulk's mean came to 26 µΩ cm at 295 K, which may be far off.", "r²SCAN with spin–orbit coupling": "Its harmonic phonons have imaginary modes, of up to 12i meV, beside which the resistivity has no converged value. With any such modes left out, the bulk's mean came to 25 µΩ cm at 295 K, which may be far off."}, "no_result_at_373_K": {"r²SCAN": "Its harmonic phonons have imaginary modes, of up to 12i meV, beside which the resistivity has no converged value. With any such modes left out, the bulk's mean came to 31 µΩ cm at 373 K, which may be far off.", "PBEsol": "Its harmonic phonons have imaginary modes, of up to 14i meV, beside which the resistivity has no converged value. With any such modes left out, the bulk's mean came to 28.4 µΩ cm at 373 K, which may be far off.", "RPBE": "Its harmonic phonons have imaginary modes, of up to 12i meV, beside which the resistivity has no converged value. With any such modes left out, the bulk's mean came to 33.3 µΩ cm at 373 K, which may be far off.", "r²SCAN with spin–orbit coupling": "Its harmonic phonons have imaginary modes, of up to 12i meV, beside which the resistivity has no converged value. With any such modes left out, the bulk's mean came to 31.3 µΩ cm at 373 K, which may be far off."}, "no_result_at_673_K": {"r²SCAN": "Its harmonic phonons have imaginary modes, of up to 12i meV, beside which the resistivity has no converged value. With any such modes left out, the bulk's mean came to 52.3 µΩ cm at 673 K, which may be far off.", "PBEsol": "Its harmonic phonons have imaginary modes, of up to 14i meV, beside which the resistivity has no converged value. With any such modes left out, the bulk's mean came to 51.2 µΩ cm at 673 K, which may be far off.", "RPBE": "Its harmonic phonons have imaginary modes, of up to 13i meV, beside which the resistivity has no converged value. With any such modes left out, the bulk's mean came to 57.8 µΩ cm at 673 K, which may be far off.", "r²SCAN with spin–orbit coupling": "Its harmonic phonons have imaginary modes, of up to 12i meV, beside which the resistivity has no converged value. With any such modes left out, the bulk's mean came to 52.7 µΩ cm at 673 K, which may be far off."}, "notes_on_the_results": {"doubts": ["In r²SCAN and r²SCAN with spin–orbit coupling the program warned that its phonons hadn't converged with their meshes.", "Its lattice has imaginary harmonic phonons at 295 K in r²SCAN, PBEsol, RPBE and r²SCAN with spin–orbit coupling, of up to 14i meV. Whether the real crystal keeps this structure wasn't calculated."]}, "run_times": ["r²SCAN relaxation of the crystal, with a search for lower electronic states, in the DFT code (6 atoms): 192 s on 32 vCPUs (Intel Xeon).", "PBEsol relaxation of the crystal, with a search for lower electronic states, in the DFT code (6 atoms): 51 s on 32 vCPUs (AMD EPYC 9755).", "RPBE relaxation of the crystal, with a search for lower electronic states, in the DFT code (6 atoms): 64 s on 32 vCPUs (AMD EPYC 9755).", "r²SCAN phonons and phonon-limited resistivity, in the DFT code (6 atoms): 4,902 s on 32 vCPUs (AMD EPYC).", "PBEsol phonons and phonon-limited resistivity, in the DFT code (6 atoms): 168 s on one H100.", "RPBE phonons and phonon-limited resistivity, in the DFT code, 2 runs (6 atoms): 174 to 216 s each on one H100.", "r²SCAN with spin–orbit coupling phonons and phonon-limited resistivity, in the DFT code, in which at least one calculation stopped for want of memory, 2 runs: 15,406 to 16,004 s each on 32 vCPUs (AMD EPYC, Intel Xeon).", "r²SCAN with spin–orbit coupling phonons and phonon-limited resistivity, in the DFT code, 2 runs (6 atoms): 626 to 883 s each on one H100.", "r²SCAN phonons and phonon-limited resistivity, in the DFT code, 2 runs (6 atoms): 293 to 611 s each on one H100.", "PBEsol phonons and phonon-limited resistivity, in the DFT code (6 atoms): 9,124 s on 32 vCPUs (AMD EPYC 9755).", "r²SCAN phonons and phonon-limited resistivity, in the DFT code, in which at least one calculation stopped for want of memory: 8,597 s on 32 vCPUs (AMD EPYC)."]}